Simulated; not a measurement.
{"formula": "Ca3Zn2P4", "space_group": "C2/m", "property": "band gap", "method": {"name": "HSE06, without phonons or spin–orbit coupling, but for the values that name the coupling", "program": "dft"}, "notes": ["HSE06's band edges were sought on its k-mesh, at points where the ground state's bands lie at or near their edges, and where its own levels pointed to a narrower gap. So a place that symmetry doesn't fix is usually taken from those bands, and is only rough.", "The change that spin–orbit coupling makes to the gap is from HSE06 made self-consistent with it.", "Coordinates of k are in the reciprocal axes of the conventional cell."], "caution": "Some of these results are doubtful; see the notes after them.", "values": {"band_gap_eV": 0.1, "gap_type": "indirect", "valence_top_at": "zone-boundary point k = (1, 0, −0.5)", "conduction_bottom_at": "near k = (0.5, 0, −0.5)", "least_direct_gap_eV": 0.15, "least_direct_gap_at": "zone-boundary point k = (1, 0, −0.5)", "band_gap_with_spin_orbit_eV": 0.1, "conduction_bottom_with_spin_orbit_at": "near k = (0.56, 0, −0.52)", "least_direct_gap_with_spin_orbit_eV": 0.15}, "structure": {"cell": {"a": 15.06, "b": 4.046, "c": 6.514, "beta": 112.95}, "sites": [["Ca", "2a", 0, 0, 0], ["Ca", "4i", 0.1421, 0, 0.571], ["Zn", "4i", 0.3286, 0, 0.0287], ["P", "4i", 0.207, 0, 0.198], ["P", "4i", 0.4933, 0, 0.3223]], "relaxed_in": "r²SCAN", "starting_structure": "a calculated one, made by putting other elements into a structure from the Materials Project or the Crystallography Open Database and relaxing it with the learned potential PET-OMat"}, "ground_state": {"method": "r²SCAN", "program": "dft", "energy_above_hull_meV_per_atom": 27, "band_gap_eV": 0.0, "magnetic_order": "none"}, "notes_on_the_results": {"notes": ["At their nearest, the two edges' k-points lie 0.23 Å⁻¹ apart.", "In so narrow a gap the coupling may have inverted the bands, which this calculation doesn't check.", "The remaining notes are on the crystal's structure and ground state.", "The ground state's bands, in r²SCAN, touch or overlap only slightly, and that functional can close a real gap."], "on_the_method": {"known_error": "In our tests on 27 semiconductors to which it gave under 1 eV, HSE06 missed the measured gap by 0.2 eV on average."}}, "run_times": {"this_property": ["HSE06 single point with band energies, 12 runs (9 atoms): from 15 s (48 k-points, bands at 5 k-points) to 29 s (80 k-points, bands at 5 k-points) on 16 vCPUs, summing to 4.2 min.", "r²SCAN+SOC single point with band energies (9 atoms, 160 k-points, with a search for the band edges over many further k-points): 21 s on 16 vCPUs (AMD EPYC).", "HSE06+SOC single point with band energies, 4 runs (9 atoms, 50 k-points): from 1.9 min (bands at 6 k-points) to 2.8 min (bands at 4 k-points) on 16 vCPUs (AMD EPYC), summing to 9.3 min.", "Together these used 3.7 vCPU-hours."]}}